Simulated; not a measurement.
{"formula": "BaB2H6", "space_group": "R3m", "property": "band gap", "method": {"name": "HSE06, without phonons or spin–orbit coupling, but for the values that name the coupling", "program": "dft", "known_error": "In our tests on crystals other than halides to which it gave 4 to 6 eV, HSE06 missed 14 measured band gaps by 0.4 eV on average, nearly always too narrow, and 28 edges of absorption by as much, either way."}, "notes": ["HSE06's band edges were sought on its k-mesh, at points where the ground state's bands lie at or near their edges, and where its own levels pointed to a narrower gap. So a place that symmetry doesn't fix is usually taken from those bands, and is only rough.", "Coordinates of k are in the reciprocal axes of the conventional cell."], "structure": {"cell": {"a": 4.87, "c": 14.55}, "sites": [["Ba", "3a", 0, 0, 0], ["B", "3a", 0, 0, 0.2649], ["B", "3a", 0, 0, 0.3888], ["H", "9b", 0.1348, 0.8652, 0.2323], ["H", "9b", 0.1343, 0.8657, 0.4227]], "relaxed_in": "r²SCAN+rVV10", "starting_structure": "a calculated one from the Alexandria database"}, "values": {"band_gap_eV": 4.8, "gap_type": "indirect", "valence_top_at": "zone-boundary point k = (0, 0, 1.5)", "conduction_bottom_at": "near k = (0.31, 0.36, 0.56)", "least_direct_gap_eV": 5.1, "least_direct_gap_at": "near k = (0.24, 0.4, 0.78)", "band_gap_with_spin_orbit_eV": 4.77}, "ground_state": {"method": "r²SCAN+rVV10", "program": "dft", "energy_above_hull_meV_per_atom": 40, "band_gap_eV": 4.02, "magnetic_order": "none"}, "notes_on_the_results": {"notes": ["The gap with spin–orbit coupling is HSE06's, less the 0.03 eV that the coupling takes from the gap in r²SCAN on this structure."]}, "run_times": {"this_property": ["HSE06 single point with band energies (9 atoms, 4×4×4 k-mesh, bands at 3 k-points): 13 s on 16 vCPUs (Intel Xeon).", "r²SCAN single point, 2 runs (9 atoms): 6 s (108 k-points) and 9 s (432 k-points) on 4 vCPUs (Intel Xeon).", "r²SCAN single point with band energies, 3 runs (9 atoms, 108 k-points): from 6 s (bands at 19 k-points) to 12 s (bands at 92 k-points) on 4 vCPUs (Intel Xeon), summing to 26 s.", "r²SCAN+SOC single point with band energies (9 atoms, 108 k-points, with a search for the band edges over many further k-points): 4 s on 16 vCPUs (AMD EPYC).", "Together these used 7.3 vCPU-minutes.", "Of these, the runs added for a study of the band edges with spin–orbit coupling (methods run: r²SCAN, r²SCAN+SOC) used 3.8 vCPU-minutes.", "A calculation may also rest on runs that weren't added for it."]}}